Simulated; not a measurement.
{"material": "amorphous Zr₆₄Lu₁₈La₁₃Hf₅ oxide", "nominal_atomic_percent": {"Hf": 1.76, "La": 4.57, "Lu": 6.33, "O": 64.85, "Zr": 22.5}, "how_its_cells_were_made": "The learned potential PET-MAD-S 1.6 cooled 6 melts of about 99 atoms (starting temperature 3600 to 4500 K) at 82 to 240 K/ps, with its pressure corrected to DFT's, to 45% of their starting temperature, and then to 300 K in a few ps. VASP, in r²SCAN+rVV10 without spin, then relaxed each glass's atoms and volume at 0 K. Springs kept the hot anions from pairing. So fast a quench leaves more disorder than a real glass has, and the composition may really crystallise or unmix.", "cell": "Number 1 of 6. One cell's values scatter about the glass's.", "atoms_in_the_cell": {"Hf": 2, "La": 4, "Lu": 6, "O": 63, "Zr": 22}, "structure": {"method": "A learned potential's quench, last relaxed in r²SCAN+rVV10 by our DFT code.", "cubic_cell_side_angstrom": 10.9, "positions_angstrom": {"Hf": [[9.02, 10.84, 5.21], [1.34, 0.33, 5.35]], "La": [[0.87, 6.31, 4.5], [4.7, 3.76, 3.2], [6.92, 10.7, 2.48], [3.29, 4.78, 6.5]], "Lu": [[9.99, 6.28, 1.1], [3.66, 1.34, 7.34], [5.25, 10.18, 9.68], [8.64, 3.58, 3.24], [9.31, 4.48, 9.19], [8.64, 1.26, 8.5]], "O": [[8.26, 1.42, 3.9], [10.0, 2.24, 10.01], [8.44, 5.29, 7.35], [7.5, 7.9, 8.47], [0.65, 4.67, 9.53], [6.71, 9.73, 0.26], [3.11, 2.93, 9.18], [10.43, 7.76, 2.84], [8.86, 9.32, 6.68], [10.76, 10.44, 4.11], [7.53, 2.97, 9.21], [5.07, 2.66, 6.47], [3.32, 0.9, 5.26], [2.56, 10.1, 1.64], [4.82, 8.24, 8.95], [7.37, 7.24, 5.87], [8.57, 5.85, 2.81], [10.4, 2.71, 2.2], [9.63, 10.12, 9.46], [5.3, 2.41, 0.67], [5.37, 5.34, 7.69], [9.82, 6.7, 9.44], [0.79, 5.22, 2.2], [2.41, 7.57, 2.89], [6.54, 7.43, 3.26], [2.23, 9.84, 4.16], [1.76, 2.37, 7.0], [0.87, 2.08, 4.47], [7.15, 3.78, 4.92], [10.58, 0.38, 6.61], [10.27, 4.26, 4.42], [2.91, 7.24, 5.47], [4.67, 10.36, 7.57], [8.24, 1.52, 6.48], [1.7, 8.94, 9.44], [3.09, 6.16, 10.41], [5.04, 5.58, 4.91], [2.96, 1.88, 2.46], [6.74, 4.18, 2.16], [2.5, 4.33, 4.19], [0.97, 4.99, 6.54], [7.09, 10.53, 8.62], [4.88, 9.47, 3.17], [1.36, 1.82, 0.26], [5.04, 8.4, 5.91], [2.96, 4.08, 1.4], [6.03, 5.49, 10.7], [0.27, 7.81, 7.62], [4.57, 6.2, 2.22], [8.69, 4.59, 0.39], [10.15, 2.98, 7.78], [3.63, 0.45, 10.34], [8.08, 1.61, 1.0], [8.17, 7.5, 0.73], [0.02, 10.38, 1.1], [1.09, 0.55, 8.97], [6.82, 10.61, 5.46], [2.0, 9.95, 6.87], [2.92, 6.65, 8.02], [9.83, 7.03, 5.4], [8.42, 9.53, 3.69], [0.95, 7.18, 0.42], [5.47, 1.4, 3.61]], "Zr": [[1.15, 6.73, 9.32], [0.22, 9.82, 8.01], [3.68, 0.17, 3.37], [2.51, 6.13, 1.42], [0.98, 2.64, 9.02], [4.77, 6.3, 9.35], [4.43, 7.55, 3.94], [10.12, 1.37, 0.84], [0.9, 9.27, 2.68], [9.16, 7.2, 7.3], [6.69, 5.35, 6.17], [8.52, 7.56, 3.97], [6.57, 1.82, 5.38], [3.4, 8.46, 7.09], [1.8, 10.51, 10.72], [7.08, 3.25, 0.21], [6.76, 6.19, 1.65], [0.1, 3.32, 6.01], [8.16, 8.85, 10.08], [6.62, 9.27, 6.92], [1.38, 3.28, 2.84], [3.39, 2.43, 0.22]]}}, "density": {"method": "The volume that VASP's r²SCAN+rVV10 gave after the learned potential's quench.", "known_error": "It was 4% from the measured density (root mean square) in 45 oxide glasses and dense films.", "g_per_cm3": 6.38}, "thermal_conductivity": {"method": "Calculated by the harmonic theory of Allen and Feldman, in r²SCAN+rVV10 without spin, by our plane-wave PAW DFT code. That relaxed the cell's atoms again at its volume, to 0.003 eV/Å, and found its force constants by perturbation theory, at 500 eV and Γ. They were interpolated to 4×4×4 wavevectors, with the long-ranged forces of the Born charges. A mode's diffusivity sums its couplings to the others by the heat flux, and we gave that sum's delta function a Gaussian's standard deviation of 1.1 meV, which is four spacings of the lower half of the modes. The modes have Bose–Einstein statistics, and the structure is frozen at every temperature. Anharmonicity, the long free paths of sound waves, any electrons' heat and a film's interfaces are left out.", "known_error": "It usually reads low, and it failed its check on films. For about 55 bulk oxide glasses at room temperature, it gave a median 0.8 of the measured value, and 0.65 to 1.1 for eight in ten. About a quarter of those were measured as diffusivities, which we multiplied by our own heat capacities. For 19 oxide and nitride films the median was 0.8 too, but that range was 0.5 to 1.6, and it predicted the changes between one laboratory's films no better than assuming none. In–Zn and In–Ga–Zn oxides read 0.45 to 0.75, and no oxide of Hf or Zr could be checked. Other temperatures are nearly unchecked, and the cold values can be much lower still, as Si₃N₄'s was at 100 K.", "at_300_k_w_per_m_k": 0.896, "along_x_y_and_z_at_300_k_w_per_m_k": [0.933, 0.825, 0.931], "by_temperature_w_per_m_k": {"100 K": 0.45, "150 K": 0.625, "200 K": 0.749, "250 K": 0.836, "300 K": 0.896, "400 K": 0.97, "500 K": 1.01, "600 K": 1.03}}, "dielectric_response": {"method": "Perturbation theory in r²SCAN+rVV10 by our DFT code, on a shifted 2×2×2 mesh, with the ions' part from the harmonic modes at Γ. One soft mode can dominate that part in a cell.", "known_error": "These weren't themselves checked against measurements. In 356 oxide cells both constants were a median 2% above those of a method in VASP, whose static constant erred by about 25% against measured oxides. That one was 1.6 to 1.8 times too high for five of nine films with much La or Zr, and only 0.4 to 0.6 of the four highest measured constants, those of Nb₂O₅, SrTa₂O₆, LaLuO₃ and a bismuth borate.", "electronic_dielectric_constant": 4.43, "static_dielectric_constant": 21.0, "mean_born_charges_e": {"Hf": 4.77, "La": 4.23, "Lu": 3.79, "O": -2.53, "Zr": 4.99}}, "notes_on_the_results": {"remarks": ["1 of the 6 melts showed Bragg peaks at first, and ended amorphous only when cooled again, faster."]}, "run_times": ["r²SCAN+rVV10 relaxation, perturbation theory with a field and Allen–Feldman sums in our DFT code (97 atoms): 597 s on 16 vCPUs (AMD EPYC)."]}